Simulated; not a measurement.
{"formula": "Ba3SrPa2O9", "space_group": "C2", "property": "refractive index and optical absorption", "method": {"name": "r²SCAN by independent particles, moved to HSE06's gap, without excitons, local fields, phonons or spin–orbit coupling", "program": "dft", "known_error": "In our tests on 54 crystals with direct gaps over 1.2 eV, it missed the refractive index measured below the gap by 3% on average, while Abbe numbers were about a quarter too high, and absorption near the edge was often only half the measured."}, "notes": ["If p, d or f levels of Pa form a band edge, spin–orbit coupling mixes them, which can brighten a weak or forbidden transition, though not one that parity forbids, and can shrink the spread between polarisations. r²SCAN misplaces the f levels of Pa, so the transitions from or to them are unreliable.", "The onsets share the error of HSE06's gap. In our three tests on gaps that end in an empty f level, HSE06 without spin–orbit coupling lay 0 to 1.1 eV above the measured optical gap.", "Coordinates of k are in the reciprocal axes of the conventional cell.", "The remaining notes are on the crystal's structure and ground state.", "Few compounds of Pa have been made, so a missing competing phase is likelier than usual.", "Where empty 5f levels set the gap, that in r²SCAN can be far narrower than a hybrid functional's, and we haven't tested it against measurement.", "With spin–orbit coupling a gap in r²SCAN is usually too narrow, so it needn't be nearer the real one than the gap without."], "caution": "Some of these results are doubtful; see the notes after them.", "values": {"refractive_index_at_long_wavelengths": 1.92, "electronic_permittivity": 3.69, "refractive_index_at_589_nm": 1.95, "refractive_index_at_589_nm_by_polarisation": {"at 25° from c": 1.94, "at 24° from a": 1.95, "along b": 1.96}, "birefringence_at_long_wavelengths": 0.02, "birefringence_at_589_nm": 0.021, "abbe_number": 42, "onset_of_direct_absorption_at_1_per_μm_eV": 5.53, "onset_above_band_gap_eV": 0.34, "onset_of_direct_absorption_at_10_per_μm_eV": 6.15, "direct_absorption_at_589_nm_per_μm": 0, "efficiency_of_an_ideal_solar_cell_0.5_μm_thick_by_direct_absorption_percent": 0.0}, "structure": {"cell": {"a": 10.737, "b": 6.327, "c": 7.782, "beta": 90.78}, "sites": [["Ba", "2a", 0, 0, 0], ["Ba", "4c", 0.1583, 0.4833, 0.66], ["Sr", "2b", 0, 0.9749, 0.5], ["Pa", "4c", 0.1722, 0.4894, 0.1631], ["O", "2a", 0, 0.5695, 0], ["O", "4c", 0.0689, 0.2618, 0.3052], ["O", "4c", 0.1371, 0.7173, 0.356], ["O", "4c", 0.1576, 0.8947, 0.7241], ["O", "4c", 0.2145, 0.2449, 0.9633]], "relaxed_in": "r²SCAN", "starting_structure": "a guess, made by putting other elements into another crystal's structure, and relaxing or resizing it with learned potentials"}, "ground_state": {"method": "r²SCAN", "program": "dft", "energy_above_hull_meV_per_atom": 0, "magnetic_order": "none"}, "notes_on_the_results": {"notes": ["Every transition is moved up by 1.55 eV, which makes the least direct gap 5.28 eV, as in HSE06. The band gap in HSE06 is 5.19 eV, and without phonons nothing is absorbed between the two.", "The transition across r²SCAN's least direct gap, at a point near k = (0.6, 0, 0.47), is forbidden or nearly so: its Kane energy 2|p|²/m is under 0.01 eV. No transition at that point up to 3.0 eV higher has a mean Kane energy of 1 eV.", "Some polarisation reaches 1 per μm at 5.39 eV, and at 5.69 eV all of them do, a spread of 0.30 eV. The first polarisation lies at 13° from c and the last at 15° from c, 28° apart. In between, the strongest absorption falls back to 1.2 per μm, at 5.68 eV.", "Up to 12 eV, the mean ε₂, smoothed by 0.1 eV, has a peak of 6.0 at 9.0 eV.", "Spin–orbit coupling, which is left out, narrows the least direct gap by 0.36 eV, and may move the onsets by as much.", "The remaining notes are on the crystal's structure and ground state.", "The crystal's relaxation began in space group P1 with 15 atoms in the primitive cell, and ended within 0.03 Å of the higher symmetry of space group C2."]}, "run_times": {"this_property": ["HSE06 single point with band energies (15 atoms, 3×3×3 k-mesh, bands at 11 k-points): 3.9 min on 16 vCPUs (Intel Xeon).", "r²SCAN single point with independent-particle optics (15 atoms, 80 k-points, 157 bands, k·p interpolation between the k-points): 26 s on 16 vCPUs (AMD EPYC).", "r²SCAN single point with independent-particle optics (15 atoms, 80 k-points, 1 k-point for the optics, 73 empty bands): 25 s on 16 vCPUs (Intel Xeon).", "Together these used 76 vCPU-minutes."]}}